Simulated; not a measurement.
{"material": "C2/m Nb₆C₅(021) on I4/mmm La₂BiO₂(103)", "family": "joints between two conductors", "design": {"substrate": "La2BiO2", "film": "Nb6C5", "fit": 1}, "method": "One abrupt interface between two stoichiometric slabs in vacuum, at 0 K, with the film strained to the substrate. Indices are on the axes of each space group's standard setting. Each crystal was relaxed beforehand in r²SCAN+rVV10 in VASP. The learned potential PET-MAD ranked its faces and endings, and with D3 chose the arrangement, and but for magnetic metals and some other magnets set the film's thinning and inner displacements and each slab's far face, which DFT holds as they are. r²SCAN+rVV10 in our DFT code (PAW, 480 eV, dipole correction) relaxed up to 6 Å on each side of the interface, and the same atoms of each slab alone, for up to three pairs of endings. The values are those of the pair with the highest work of separation less the cost of its two cuts, which is the potential's less what the bare slabs gain in DFT.", "check_against_measurements": {"summary": "The works were compared with published values for 30 pairs. The 6 pairs of solid elements, whose values rest on estimated surface energies, were 0.27 J/m² off (root mean square), but the 24 of a metal on a carbide, nitride or boride, mostly measured as liquid drops and then raised by 28% (the median by which the solid metals' calculated surface energies exceed their liquids' measured surface tensions), were 1.3 J/m² too high on average, and their differences hardly beat predicting none (1.15 against 1.26 J/m²). The work functions of 41 faces, nearly all of elements, were 0.31 eV off, and 0.11 eV too low on average. Works between other compounds, and the distance, are unchecked. About a fifth of the library was added after this comparison: most of its magnets, ordered alloys and semimetals, every crystal of over 24 atoms, and those with Pr, Nd or a noble gas.", "properties": {"work of separation": {"bar": "missed, with an error in a change of 1.18 J/m², against a bar of 0.45 and 1.44 for predicting no change", "least_change_taken_as_resolved": "1.45 J/m²"}, "contact potential": {"bar": "missed, with an error in a change of 0.41 eV, against a bar of 0.30 and 0.82 for predicting no change", "least_change_taken_as_resolved": "0.45 eV"}}}, "warnings": ["Nothing tests how far the two crystals would react in time, or whether this interface could be grown. Other faces, endings or oxygen contents can give very different values."], "substrate": {"formula": "La2BiO2", "space_group": "I4/mmm", "lattice_lengths_A": [4.058, 4.058, 14.129], "face": "(103)", "cells_in_the_ending": 1, "outer_planes_before_relaxing": "O, La₂Bi at 0.8 Å, O at 1.5 Å", "on_the_relaxed_bare_face": "each element's outermost atom lies at a depth of 0.0 Å for O, 0.5 Å for Bi and 0.7 Å for La", "bare_work_function_eV": 3.47}, "film": {"formula": "Nb6C5", "space_group": "C2/m", "lattice_lengths_A": [5.478, 9.474, 5.469], "face": "(021)", "cells_in_the_ending": 1, "outer_planes_before_relaxing": "NbC, NbC at 0.7 Å, Nb at 1.0 Å, C at 1.4 Å", "on_the_relaxed_bare_face": "each element's outermost atom lies at a depth of 0.0 Å for Nb and 0.1 Å for C", "note": "The lattice lengths are the unstrained crystal's, and the bare levels the strained film's.", "bare_work_function_eV": 3.47}, "fit": "2 cells of Nb₆C₅(021) on 2 of La₂BiO₂(103), with [11-2] along [010], in 75.7 Å² and 128 atoms; the film is strained by +2.1% and −3.4% in the plane and +0.5% along its normal", "values": {"work_of_separation_J_per_m2": 2.18, "shortest_distance_across_A": 2.02, "contact_potential_eV": -0.0}, "standard_errors": {}, "definitions": {"work_of_separation_J_per_m2": "The energy to part the interface into two relaxed slabs, with the film still strained.", "shortest_distance_across_A": "The shortest distance between an atom of the substrate and one of the film.", "contact_potential_eV": "The film's work function less the substrate's, on the bare faces that join."}, "search": ["the learned potential PET-MAD, with D3's dispersion, relaxed 48 placings of 3 pairs of endings, and has a work of separation of 2.14 J/m² for this one", "La₂BiO₂ ends, before relaxing and in one cell of its face, in O, La₂Bi at 0.8 Å, O at 1.5 Å", "Nb₆C₅ ends, before relaxing and in one cell of its face, in NbC, NbC at 0.7 Å, Nb at 1.0 Å, C at 1.4 Å"], "other_endings": ["in the same DFT with Nb₆C₅ ending in NbC, Nb at 0.5 Å, C at 0.8 Å, NbC at 1.3 Å, which ranks 0.35 J/m² behind: contact potential −0.06 eV and work of separation 2.09 J/m², with a bare work function of 3.41 eV for Nb₆C₅ and Nb–O nearest across (its joined cell's furthest atom, of Bi, moved 0.70 Å)", "in the same DFT with Nb₆C₅ ending in NbC, NbC at 1.0 Å, NbC at 1.6 Å, Nb at 2.0 Å, which ranks 0.55 J/m² behind: contact potential +0.47 eV and work of separation 1.91 J/m², with a bare work function of 3.94 eV for Nb₆C₅ and Nb–O nearest across (its joined cell's furthest atom, of Bi, moved 0.81 Å)"], "bonding": "shortest distance across 2.02 Å (Nb–O, the film's atom first); contacts within 1.17 times their covalent radii and 0.7 Å of both atoms' shortest: Nb–O 5.3 per nm² at 2.02–2.26 Å, C–La 4.0 per nm² at 2.57–2.82 Å, Nb–Bi 6.6 per nm² at 2.88–3.65 Å, Nb–La 1.3 per nm² at 3.93 Å", "structure": {"cell_A": [[-8.116, 0.0, 0.0], [-2.029, -9.325, 0.0], [0.0, 0.0, 38.4]], "symbols": "O La Bi La O O La Bi La O O La Bi La O O La Bi La O O La Bi La O O La Bi La O O La Bi La O O La Bi La O Nb C Nb C Nb C Nb C Nb C Nb Nb C Nb C Nb C Nb C Nb C Nb Nb C Nb C Nb C Nb C Nb C Nb Nb C Nb C Nb C Nb C Nb C Nb Nb C Nb C Nb C Nb C Nb C Nb Nb C Nb C Nb C Nb C Nb C Nb Nb C Nb C Nb C Nb C Nb C Nb Nb C Nb C Nb C Nb C Nb C Nb", "substrate_atoms": 40, "positions_from_the_learned_potential_A": [[-6.09, -5.55, 6.57], [-6.09, -7.72, 7.45], [-6.09, -1.65, 7.64], [-4.06, -4.61, 7.23], [-4.06, -6.81, 8.11], [-6.09, -7.93, 9.72], [-4.06, -0.88, 10.49], [-6.09, -3.84, 10.21], [-4.06, -7.03, 10.55], [-8.12, -9.25, 11.26], [-4.07, -1.35, 12.77], [-4.06, -3.62, 13.35], [-5.95, -6.65, 13.52], [-6.09, -0.45, 13.6], [-6.01, -2.77, 14.27], [-3.97, -4.18, 16.56], [-4.1, -6.61, 16.69], [-4.28, -0.24, 16.8], [-6.11, -3.19, 16.65], [-6.19, -5.57, 17.23], [-2.03, -5.55, 6.57], [-2.04, -7.72, 7.45], [-2.04, -1.65, 7.64], [-8.12, -4.61, 7.23], [-8.12, -6.81, 8.11], [-2.03, -7.93, 9.72], [-8.12, -0.88, 10.49], [-2.03, -3.84, 10.21], [-8.12, -7.03, 10.55], [-4.06, -9.25, 11.26], [-8.1, -1.35, 12.79], [-8.08, -3.64, 13.43], [-2.14, -6.59, 13.5], [-2.04, -0.42, 13.57], [-2.08, -2.75, 14.17], [-8.1, -4.16, 15.73], [-8.14, -6.45, 16.37], [-0.16, -0.27, 16.45], [-1.87, -3.07, 16.48], [-1.98, -5.5, 17.68], [-3.69, -1.37, 31.83], [-4.71, -3.09, 31.63], [-5.81, -4.89, 31.21], [-1.94, -2.15, 31.2], [-3.01, -4.04, 30.7], [-4.14, -5.91, 30.58], [-5.34, -7.73, 30.17], [-1.25, -5.08, 30.02], [-5.53, -2.22, 29.71], [-6.51, -4.19, 29.38], [-2.55, -1.37, 29.06], [-4.74, -5.29, 28.4], [-5.85, -7.12, 28.22], [-1.8, -4.42, 27.88], [-2.96, -6.27, 27.62], [-7.05, -3.52, 27.42], [-3.14, -0.72, 27.03], [-4.31, -2.6, 26.65], [-5.34, -4.52, 26.45], [-6.52, -6.37, 26.21], [-2.46, -3.67, 25.87], [-3.56, -5.48, 25.63], [-8.82, -4.76, 24.94], [-4.84, -1.91, 24.7], [-5.86, -3.88, 24.35], [-7.03, -5.73, 24.12], [-3.0, -2.98, 23.91], [-4.17, -4.86, 23.54], [-5.34, -6.73, 23.17], [-1.3, -3.98, 22.95], [-2.47, -5.82, 22.69], [-6.53, -3.12, 22.34], [-7.63, -4.95, 22.16], [-4.78, -4.22, 21.47], [-5.89, -6.05, 21.21], [-1.76, -3.35, 20.85], [-3.0, -5.16, 20.62], [-4.01, -7.15, 20.44], [-8.22, -4.34, 19.99], [-4.34, -1.48, 19.6], [-5.4, -3.41, 19.34], [-6.57, -5.41, 19.3], [-2.53, -2.52, 18.91], [-3.58, -4.25, 18.75], [-8.77, -6.03, 31.83], [-9.78, -7.75, 31.63], [-0.74, -0.22, 31.21], [-7.02, -6.81, 31.2], [-8.08, -8.7, 30.7], [-7.18, -1.24, 30.58], [-8.38, -3.07, 30.17], [-4.29, -0.42, 30.02], [-2.48, -6.88, 29.71], [-3.46, -8.85, 29.38], [-7.62, -6.03, 29.06], [-7.78, -0.62, 28.4], [-0.78, -2.46, 28.22], [-6.87, -9.08, 27.88], [-6.01, -1.6, 27.62], [-4.01, -8.18, 27.42], [-8.22, -5.38, 27.03], [-9.38, -7.27, 26.65], [-2.3, -9.18, 26.45], [-1.45, -1.71, 26.21], [-7.53, -8.33, 25.87], [-6.6, -0.82, 25.63], [-3.75, -0.1, 24.94], [-1.8, -6.57, 24.7], [-2.81, -8.54, 24.35], [-1.96, -1.07, 24.12], [-8.07, -7.64, 23.91], [-7.2, -0.2, 23.54], [-8.38, -2.06, 23.14], [-6.37, -8.65, 22.95], [-5.51, -1.16, 22.69], [-3.49, -7.79, 22.36], [-2.56, -0.3, 22.16], [-9.85, -8.9, 21.48], [-0.81, -1.38, 21.15], [-6.86, -8.02, 20.85], [-6.04, -0.5, 20.56], [-7.03, -2.5, 20.4], [-5.2, -8.98, 20.03], [-1.38, -6.13, 19.56], [-2.38, -8.06, 19.41], [-1.52, -0.65, 19.27], [-7.7, -7.2, 18.94], [-8.71, -8.91, 18.74]], "relaxed_positions_A": [[-6.09, -5.55, 6.57], [-6.09, -7.72, 7.45], [-6.09, -1.65, 7.64], [-4.06, -4.61, 7.23], [-4.06, -6.81, 8.11], [-6.09, -7.93, 9.72], [-4.06, -0.88, 10.49], [-6.09, -3.84, 10.21], [-4.06, -7.03, 10.55], [-8.12, -9.25, 11.26], [-4.07, -1.35, 12.76], [-4.06, -3.64, 13.35], [-6.04, -6.67, 13.52], [-6.08, -0.42, 13.6], [-6.01, -2.77, 14.27], [-3.99, -4.16, 16.54], [-4.18, -6.57, 16.51], [-4.23, -0.18, 16.85], [-6.11, -3.13, 16.64], [-6.22, -5.53, 17.22], [-2.03, -5.55, 6.57], [-2.04, -7.72, 7.45], [-2.04, -1.65, 7.64], [-8.12, -4.61, 7.23], [-8.12, -6.81, 8.11], [-2.03, -7.93, 9.72], [-8.12, -0.88, 10.49], [-2.03, -3.84, 10.21], [-8.12, -7.03, 10.55], [-4.06, -9.25, 11.26], [-8.1, -1.36, 12.78], [-8.08, -3.66, 13.41], [-2.08, -6.58, 13.45], [-2.04, -0.4, 13.56], [-2.08, -2.75, 14.16], [-8.11, -4.13, 15.73], [-8.14, -6.43, 16.29], [-0.17, -0.18, 16.4], [-1.88, -3.04, 16.47], [-2.02, -5.5, 17.69], [-3.71, -1.37, 31.82], [-4.72, -3.09, 31.62], [-5.83, -4.89, 31.2], [-1.96, -2.15, 31.19], [-3.02, -4.04, 30.69], [-4.15, -5.91, 30.58], [-5.35, -7.74, 30.16], [-1.26, -5.09, 30.01], [-5.54, -2.22, 29.71], [-6.52, -4.19, 29.37], [-2.56, -1.37, 29.06], [-4.75, -5.29, 28.4], [-5.86, -7.13, 28.21], [-1.81, -4.42, 27.88], [-2.98, -6.27, 27.61], [-7.06, -3.52, 27.41], [-3.16, -0.73, 27.02], [-4.32, -2.61, 26.65], [-5.36, -4.52, 26.44], [-6.54, -6.38, 26.21], [-2.47, -3.68, 25.86], [-3.57, -5.49, 25.62], [-8.83, -4.77, 24.94], [-4.86, -1.92, 24.69], [-5.87, -3.88, 24.35], [-7.05, -5.74, 24.12], [-3.0, -2.99, 23.91], [-4.18, -4.86, 23.53], [-5.35, -6.74, 23.15], [-1.31, -3.99, 22.93], [-2.5, -5.82, 22.69], [-6.54, -3.12, 22.33], [-7.63, -4.94, 22.16], [-4.8, -4.23, 21.46], [-5.89, -6.06, 21.21], [-1.77, -3.36, 20.84], [-3.0, -5.18, 20.62], [-4.03, -7.15, 20.39], [-8.23, -4.37, 19.99], [-4.34, -1.49, 19.63], [-5.41, -3.43, 19.36], [-6.57, -5.42, 19.27], [-2.55, -2.52, 18.89], [-3.59, -4.27, 18.76], [-8.78, -6.03, 31.82], [-9.79, -7.75, 31.62], [-0.75, -0.23, 31.2], [-7.03, -6.81, 31.19], [-8.1, -8.7, 30.69], [-7.19, -1.25, 30.58], [-8.39, -3.07, 30.16], [-4.31, -0.43, 30.01], [-2.5, -6.89, 29.71], [-3.48, -8.85, 29.37], [-7.64, -6.03, 29.06], [-7.8, -0.63, 28.4], [-0.79, -2.46, 28.21], [-6.89, -9.08, 27.88], [-6.02, -1.61, 27.61], [-4.02, -8.18, 27.41], [-8.23, -5.39, 27.02], [-9.39, -7.27, 26.65], [-2.31, -9.19, 26.44], [-1.46, -1.71, 26.21], [-7.54, -8.34, 25.86], [-6.61, -0.83, 25.62], [-3.76, -0.11, 24.94], [-1.81, -6.58, 24.69], [-2.83, -8.54, 24.35], [-1.97, -1.07, 24.12], [-8.08, -7.65, 23.91], [-7.22, -0.2, 23.52], [-8.39, -2.07, 23.13], [-6.38, -8.66, 22.94], [-5.53, -1.17, 22.68], [-3.49, -7.79, 22.35], [-2.57, -0.3, 22.15], [-9.87, -8.91, 21.46], [-0.81, -1.39, 21.17], [-6.85, -8.03, 20.84], [-6.05, -0.52, 20.58], [-7.04, -2.49, 20.37], [-5.2, -9.0, 20.04], [-1.38, -6.14, 19.5], [-2.37, -8.08, 19.43], [-1.52, -0.66, 19.25], [-7.71, -7.21, 18.92], [-8.71, -8.95, 18.72]], "largest_force_eV_per_A": 0.032}, "run_times": ["structure search with the learned potential PET-MAD and D3 (128 atoms): 306 s on 16 vCPUs (AMD EPYC).", "r²SCAN+rVV10 relaxation of a slab in our DFT code, 7 runs (40 to 128 atoms): 63 to 1,050 s each on 16 vCPUs (AMD EPYC, Intel Xeon).", "r²SCAN+rVV10 single point of a slab in our DFT code, 7 runs (40 to 128 atoms): 39 to 440 s each on 16 vCPUs (AMD EPYC, Intel Xeon)."]}